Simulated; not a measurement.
{"formula": "Ag3SbSe4", "space_group": "Pmn2_1", "property": "point defect", "of": {"defect": "Sb on Ag's site", "site": ["Ag", "2a", 0, 0.1641, 0]}, "method": {"name": "r²SCAN+rVV10 supercell at one k-point, searched from several starting structures in PBEsol, corrected for its size, and set against HSE06's band edges", "program": "VASP 6.6.1, with our DFT code for the band edges and the permittivity, and pydefect 0.10.1 for the correction"}, "notes": ["Charges from +4 to +2 were calculated, in a supercell of 48 atoms whose images lie 10.2 Å apart. There, at one mean-value k-point, away from Γ, VASP relaxed eleven defect structures with PBEsol, and then, with r²SCAN+rVV10, the best at each charge that the defect held. A relaxation stops, often at its first step in the second functional, once it is predicted to gain under 4 meV more in the first or 8 meV in the second, and that gain is counted. One that runs out of steps may have up to 50 meV left. The size correction (after Kumagai and Oba) uses a static permittivity of 11.6 to 12.3 by axis, from our DFT code's perturbation theory with r²SCAN. That functional gives this crystal a direct gap of only 0.37 eV, so the permittivity is a rough one, from a coarse k-mesh that avoids the points of high symmetry.", "Only the nearest neighbours are listed, so longer bonds may be left out.", "The remaining notes are on the crystal's structure and ground state.", "r²SCAN+rVV10 puts Cu's and Ag's filled d levels too high, so such a compound's gap is typically 0.6 to 1.1 eV too narrow, and can close."], "caution": "Some of these results are doubtful; see the notes after them.", "values": {"host_band_gap_eV": 0.88, "stable_charges": [2, 1, 0], "further_charges_may_be_stable": true, "transition_levels": [{"charges": "+2/+1", "above_valence_band_eV": 0.82, "below_conduction_band_eV": 0.06, "kind": "shallow donor"}, {"charges": "+1/0", "above_valence_band_eV": 0.86, "below_conduction_band_eV": 0.02, "kind": "shallow donor"}], "formation_energy_with_fermi_level_at_valence_band_top_eV": {"+2": 0.52, "+1": 1.34, "0": 2.2}, "formation_energy_with_fermi_level_in_mid_gap_eV": 1.4, "growth_for_these_energies": {"favours_the_defect": "most", "chemical_potentials_from_elements_at_0_K_eV": {"Sb": -0.66, "Ag": -0.16}, "in_equilibrium_with": ["the phases into which the crystal would decompose, in its place", "solid AgSe₂ (structure by analogy)", "solid Ag₂Se from the Materials Project", "solid AgSbSe₂ (structure by analogy)"]}}, "structure": {"cell": {"a": 8.137, "b": 7.531, "c": 6.805}, "sites": [["Ag", "2a", 0, 0.1641, 0], ["Ag", "4b", 0.203, 0.2804, 0.3669], ["Sb", "2a", 0, 0.8039, 0.3981], ["Se", "2a", 0, 0.0964, 0.5783], ["Se", "2a", 0, 0.8192, 0.0285], ["Se", "4b", 0.2454, 0.6238, 0.5025]], "relaxed_in": "r²SCAN+rVV10", "starting_structure": "a guess, made by putting other elements into another crystal's structure, and relaxing or resizing it with learned potentials"}, "ground_state": {"method": "r²SCAN+rVV10", "program": "our DFT code", "energy_above_hull_meV_per_atom": 46, "magnetic_order": "none"}, "notes_on_the_results": {"notes": ["From another starting structure this defect rearranged the whole cell, so a lower form exists, its energies are upper limits, and its levels may be wrong.", "Aligned by the mean electrostatic potential, HSE06's valence-band top lies 0.34 eV below r²SCAN+rVV10's, and its conduction-band bottom 0.21 eV above r²SCAN+rVV10's, whose gap is 0.32 eV with the supercell's settings. These values leave out spin–orbit coupling, which hardly changes the ground state's gap. Unless it is said below, a deep level stays put while those edges move, so its depth changes by that edge's shift.", "The level (+2/+1) is shallow: no supercell had that charge, and a hydrogen-like model with a calculated band mass of 0.15 free-electron masses binds it by roughly 0.058 eV. The level (+1/0) is shallow: no supercell had that charge, and a hydrogen-like model with a calculated band mass of 0.15 free-electron masses binds it by roughly 0.015 eV.", "At a charge of +2, it has 4 Se at 2.71 to 2.89 Å, where Ag had 4 Se at 2.61 to 2.91 Å and 2 Ag at 3.12 Å (of which 2 Ag are now 3.34 to 3.96 Å away), and lies 0.5 Å off the site.", "These energies put the crystal 46 meV per atom above its competing phases of other formulas, so it is taken as level with them, which narrows the chemical potentials' range or fixes them.", "It didn't settle on every site, so a lower one may have been missed. No run was made at a charge of +1 and 0, so a deeper state there isn't ruled out. No run was made at a negative charge, since the search stops where PBEsol shows no level of the defect's own for more electrons, so such a state isn't ruled out.", "The remaining notes are on the crystal's structure and ground state.", "The crystal's relaxation moved far from the starting structure.", "The ground state's band edges weren't searched for again with spin–orbit coupling, so its gap with that may be too wide."], "on_the_method": {"known_error": "This sort of defect wasn't checked systematically, but donors' levels deeper than 0.1 eV were 0.4 eV from measured ones on average, and anion vacancies' 0.6 eV; formation energies were 0.5 eV off for Schottky and Frenkel pairs, nearly all in halides, and a like calculation of neutral oxygen vacancies was 0.8 eV off."}}, "run_times": {"this_property": ["Our DFT code, r²SCAN single point, 2 runs (16 atoms): 21 s (24 k-points) and 41 s (96 k-points) on 4 vCPUs (AMD EPYC).", "Our DFT code, r²SCAN single point with band energies (16 atoms, 54 k-points, bands at 63 k-points): 28 s on 16 vCPUs (AMD EPYC).", "Our DFT code, r²SCAN single point with band energies, 2 runs (16 atoms, 54 k-points): 34 s (bands at 9 k-points) and 35 s (bands at 7 k-points) on 4 vCPUs (AMD EPYC).", "Our DFT code, HSE06 single point with band energies (16 atoms, 36 k-points, bands at 2 k-points): 5.0 min on 16 vCPUs (AMD EPYC).", "Our DFT code, HSE06 single point (16 atoms, 36 k-points): 5.2 min on 16 vCPUs (AMD EPYC).", "Our DFT code, r²SCAN single point with band energies (16 atoms, 54 k-points, bands at 4 k-points): 24 s on 4 vCPUs (AMD EPYC).", "Our DFT code, r²SCAN DFPT permittivity and Born charges with their ground state (16 atoms, 24 k-points): 6.6 min on 16 vCPUs (AMD EPYC).", "Our DFT code, r²SCAN DFPT Γ-point phonons with their ground state (16 atoms, 24 k-points): 52 min on 16 vCPUs (AMD EPYC).", "pydefect, finite-size charge corrections, 12 runs: 2 to 3 s each on 4 vCPUs, summing to 33 s.", "Its runs, timed or not, include those on the perfect crystal, and any on an element, but not those behind its hull of competing phases."]}}